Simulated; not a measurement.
{"formula": "Sc4GaC2S", "space_group": "P-6m2", "property": "electric field gradients and quadrupole couplings", "method": {"name": "r²SCAN", "program": "dft", "known_error": "In our tests on 74 crystals, 83 quadrupole couplings of various elements lay typically 10% from the measured ones, and within 25% four times in five, though small ones can be far off."}, "notes": ["The gradients are for atoms at rest. Vzz is the tensor's principal value of largest size. A coupling is the size of eQVzz/h, for the isotope's tabulated quadrupole moment Q (Stone, IAEA, INDC(NDS)-0833, 2021). A site's number counts its element's sites in the structure's order."], "caution": "Some of these results are doubtful; see the notes after them.", "structure": {"cell": {"a": 3.379, "c": 13.296}, "sites": [["Sc", "2g", 0, 0, 0.3666], ["Sc", "2h", "1/3", "2/3", 0.182], ["Ga", "1a", 0, 0, 0], ["C", "2i", "2/3", "1/3", 0.2732], ["S", "1d", "1/3", "2/3", 0.5]], "relaxed_in": "r²SCAN", "starting_structure": "a calculated one from the Open Quantum Materials Database"}, "values": {"sites": {"Sc1": {"Vzz_1e21_V_per_m2": -0.04}, "Sc2": {"Vzz_1e21_V_per_m2": 1.02, "asymmetry": 0.0, "isotope": "45Sc", "quadrupole_coupling_size_MHz": 5.43, "highest_NQR_line_MHz": 1.16}, "Ga": {"Vzz_1e21_V_per_m2": -20.3, "asymmetry": 0.0, "Vzz_axis": "along c", "isotope": "69Ga", "quadrupole_coupling_size_MHz": 83.8, "highest_NQR_line_MHz": 41.9}, "C": {"Vzz_1e21_V_per_m2": 0.41, "asymmetry": 0.0}, "S": {"Vzz_1e21_V_per_m2": 2.64, "asymmetry": 0.0, "isotope": "33S", "quadrupole_coupling_size_MHz": 4.42, "highest_NQR_line_MHz": 2.21}}}, "ground_state": {"method": "r²SCAN", "program": "dft", "energy_above_hull_meV_per_atom": 52, "magnetic_order": "none", "kind_of_order_is_decided_in_this_method": false}, "notes_on_the_results": {"notes": ["By Löwdin's projections, Ga's p orbital along the axis of Vzz holds 1.20 electrons, and the two across it 0.56 each on average. These counts move charge from anions to cations, so they compare only between sites with like neighbours, and to about 0.03 electron. In our tests such counts followed large changes of a gradient, but not always those of about 10%.", "At Sc1, Sc2, C and S, a coarser mesh of k-points may change the gradient by up to a quarter, or by 0.04 × 10²¹ V/m² where it is small.", "At Sc1 the asymmetry comes out as 0.00, and 45Sc's coupling and highest NQR line as 0.207 and 0.044 MHz. Only Vzz is given as a value, and it shows only that the gradient is near zero, since in a metal so small a one may be mostly the k-mesh's noise.", "The remaining notes are on the crystal's structure and ground state.", "The magnetic order is undecided, since the lowest states are too close to rank with confidence."]}, "run_times": {"this_property": ["r²SCAN single point with electric field gradients (8 atoms, 4,032 k-points): 16 s on 16 vCPUs (AMD EPYC).", "r²SCAN single point with electric field gradients (8 atoms, 1,805 k-points): 27 s on 4 vCPUs (AMD EPYC).", "r²SCAN single point (8 atoms, 900 k-points): 24 s on 4 vCPUs (AMD EPYC).", "Together these used 7.7 vCPU-minutes."]}}